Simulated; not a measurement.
{"formula": "Rh2FeSi", "space_group": "I4/mmm", "property": "optical response and colour of a metal", "method": {"name": "r²SCAN", "program": "dft", "known_error": "In our tests on 21 metals, its reflectance near 633 nm missed the measured one by 4 percentage points in the median, but by 19 to 28 in copper, TiN and AuAl₂, and in an earlier test by 38 in VN."}, "notes": ["The spectrum is that of independent particles, without local fields or spin–orbit coupling. The free electrons' damping isn't calculated, but taken as 0.1 eV. The transitions between bands are smeared by 0.1 eV, and their lifetimes, which would smooth peaks and dips, are left out.", "A reflectance is a flat surface's at normal incidence, and the colour is that of its mirror reflection in daylight. They and ε are means over polarisations. The film is free-standing and has that mean ε, and the sunlight is AM1.5G. The sphere is far smaller than the wavelength, and a value for a range is a mean over photon energy. The dip is the lowest clear local minimum from 390 to 750 nm, and its place is only rough.", "These are the figures of the magnetic order that is given, and can change much with that order. The plasma energy and colour can be far off if the moments are false.", "The lowest plasmon is taken as the first energy at which ε₁ rises through zero with an ε₂ under 2, or under 5 if that zero is sharp. The strongest peak of energy loss can lie far higher. Over 8 eV ε₁ often grazes zero, so the plasmon can be many eV wide, and another zero could have counted. Its energy hasn't been tested against measurement.", "The remaining notes are on the crystal's structure and ground state.", "r²SCAN puts the magnetic metals Cr, Fe and Co too low in energy beside many of their compounds, so one that has been made can seem unstable, most of all where that element is among its competing phases.", "r²SCAN can give a metal moments that are too large, or that the real one lacks, and can choose the wrong order."], "caution": "The crystal's structure or ground state is in some doubt; see the notes after the results.", "values": {"unscreened_plasma_energy_of_free_electrons_eV": 5.39, "least_unscreened_plasma_energy_over_polarisations_eV": 4.47, "polarisation_of_plasmon_and_onset": "along c", "lowest_plasmon_eV": 17.79, "interband_onset_eV": null, "reflectance_percent": {"450 nm": 56, "550 nm": 52, "633 nm": 48, "650 nm": 48}, "permittivity_at_633_nm": {"ε1": 9.8, "ε2": 19}, "dip_in_reflectance": {"wavelength_nm": 650, "reflectance_percent": 48}, "interband_ε2": {"0.5 eV": 17, "0.75 eV": 17, "1 eV": 13, "1.25 eV": 16, "1.5 eV": 18, "2 eV": 19, "3 eV": 20, "5 eV": 7.7}, "colour_CIELAB": {"L*": 77, "a*": -2, "b*": -5, "C*": 5}, "sunlight_absorbed_by_an_opaque_piece_percent": 45, "daylight_through_a_10_nm_film_percent": 19, "width_of_hyperbolic_range_eV": 0.0, "absorption_of_a_small_sphere_in_water_um2_per_um3": {"400 to 700 nm": 10, "700 to 1350 nm": 5.6}, "mean_interband_ε2_from_800_to_2500_nm": 16}, "structure": {"cell": {"a": 3.958, "c": 6.592}, "sites": [["Rh", "4d", 0, 0.5, 0.25], ["Fe", "2a", 0, 0, 0], ["Si", "2b", 0, 0, 0.5]], "relaxed_in": "r²SCAN", "starting_structure": "a calculated one from the Alexandria database"}, "ground_state": {"method": "r²SCAN", "program": "dft", "energy_above_hull_meV_per_atom": 51, "magnetic_order": "ferromagnetic"}, "notes_on_the_results": {"notes": ["The free electrons' plasma energy is 5.39 eV (4.5 across c and 6.9 along c). The plasmon is given for light polarised along c, where the crystal conducts best. That polarisation's ε₁ first rises through zero at 1.62 eV, but with an ε₂ of 15 that is too damped to count as a plasmon. The lowest zero that is sharp, or has little loss, is the plasmon at 17.79 eV.", "Up to 8 eV, the mean ε₂ of the transitions between bands has a local peak of 26 at 2.5 eV. For light polarised along c, the ε₂ of the transitions between bands is already over 1 at 0.3 eV, the lowest energy that is looked at, so no onset is given. A clear window, in which it stays under 1 just above the plasmon, is looked for only where the plasmon lies under 5 eV.", "At 633 nm, depending on the polarisation, it reflects 50% across c and 43% along c, a contrast of 7 points.", "The absorption of a small sphere of it in water has no strong, clear peak between 0.5 and 5 eV, but rises to 65 μm² per μm³ by 5 eV. The sphere's plasmon needs ε₁ near −3.5 and a small ε₂.", "From 6.72 eV to 8 eV, the highest that is looked at, ε₁ is negative for one polarisation and positive for another, and that is the widest of several such stretches. But to count as hyperbolic it has to be larger in size than ε₂ in both, and no such range is 0.05 eV wide. Within that stretch it comes nearest at 7.40 eV, where ε is 0.90 + 6.2i across c and −1.3 + 6.2i along c.", "The remaining notes are on the crystal's structure and ground state.", "Learned potentials relaxed some other structures of this formula and put them higher, and DFT didn't calculate them, so one may still be lower."]}, "run_times": {"this_property": ["r²SCAN single point with independent-particle optics (4 atoms, 4,000 k-points, 64 bands, k·p interpolation between the k-points, spin-polarised): 2.9 min on 4 vCPUs (AMD EPYC)."]}}